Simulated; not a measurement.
{"material": "Cr(110) on C-ended MoC(0001) (tungsten carbide structure)", "family": "metal films on conducting carbides and nitrides", "design": {"metal": "Cr(110)", "substrate": "MoC(0001):C"}, "interface": "Cr(110) on C-ended MoC(0001) (tungsten carbide structure)", "metal_structure": "bcc", "model": "A clean film on a clean face, at 0 K. It is strained to a common cell with at least six of its atoms to a layer, and never to a smaller one or a multiple of that, even where the two lattices match, so it usually meets the face at many different sites. The work of adhesion is the work to part them, or twice the metal's surface energy if that is less. The contact angle follows from it by the Young–Dupré equation.", "method": "r²SCAN+rVV10 with PAW at 450 eV, in our DFT code. The learned potential PET-MAD searched for the face's reconstruction and the film's placing, and DFT relaxed the lowest that it found, with the ceramic's lower half held and the film's outer layers rigid. There is no dipole correction. Each material's crystal and surface energy, and an insulator's band edges, were calculated once beforehand, and aren't among this design's timed runs.", "check_against_measurements": {"summary": "The work of adhesion was compared with published wetting, mostly read at second hand (Samsonov 1980, Xiao 1996, Nicholas 1998, Frage 2002, and others). Nearly all is of liquid drops, whose works were divided by 0.78, the median ratio of the liquids' measured tensions to the calculated surface energies. Only six pairs on these crystals were scored, too few for a verdict. Changes between Ag, Cu, Co and Ni on TiN were 0.89 J/m² off, against 1.68 for predicting none. The one change of substrate was 2.7 J/m² off, against a single doubtful angle for Co on ZrN, so the least change is supported only for a change of metal. On TiN and TiC, Ag, Cu, Co and Sn came out 0.5 to 1.2 J/m² too high. Pairs that reacted in the laboratory or were disputed were left out, though some are allowed here, such as Co on TiC. The angle was not scored, and the height is unchecked. Those six are all on the rock salt structure. Two that were found later, Cu on Mo₂C and Ag on Ti₂SnC, were missed by 0.1 and 0.2 J/m². The second was calculated to wet fully, so its value is just twice silver's surface energy. The other structures are unchecked, as are films of Sb, Bi and compounds.", "properties": {"work of adhesion": {"bar": "missed, with an error in a change of 1.30 J/m² where at most 0.45 was allowed, on 4 independent changes where 8 were needed", "least_change_taken_as_resolved": "1.5 J/m²"}}}, "warnings": ["This face's ending names its highest atoms, or an ionic crystal's highest cation, which needn't make up its whole outer plane.", "This method makes chromium far too magnetic, with 2.4 to 2.8 μB inside test films and a lattice constant of 2.945 Å in our DFT code, and 2.7 μB and 2.950 Å for the crystal in VASP, against a measured 0.62 μB and 2.884 Å (as quoted by Harris-Lee et al. 2021, arXiv:2103.02532). Held nonmagnetic, in cells of other strains, its surface energy was a quarter higher, and its work to part about 0.1 J/m² higher on three oxides and 1.0 higher on one nitride. So its values needn't be real chromium's.", "The pair was screened for reactions by a potential with no spin, which can miss this metal's."], "work_of_adhesion_J_per_m2": 6.27, "work_to_part_J_per_m2": 7.35, "work_to_part_before_sides_relax_J_per_m2": 9.08, "work_to_part_by_PET_MAD_J_per_m2": 8.62, "given_back_as_sides_relax_J_per_m2": {"film": 0.3, "ceramic": 1.43}, "contact_angle_degrees": 0, "metal_surface_energy_J_per_m2": 3.13, "ceramic_surface_energy_mean_of_both_faces_J_per_m2": 5.04, "first_layer_above_highest_ceramic_atom_angstrom": 1.26, "first_layer_to_nearest_ceramic_atom": {"Cr–Mo": {"least_angstrom": 2.71, "mean_angstrom": 2.94, "film_atoms": 12, "film_atoms_near_the_least": 10, "near_means_within_angstrom": 0.35}, "Cr–C": {"least_angstrom": 1.84, "mean_angstrom": 1.92, "film_atoms": 12, "film_atoms_near_the_least": 12, "near_means_within_angstrom": 0.35}}, "in_the_top_angstrom_of_a_cell_of_the_bare_face": "1 C", "area_angstrom2": 73.1, "film_principal_strains": [0.0071, -0.0133], "angle_as_laid_between_film_shortest_in_plane_bond_and_face_shortest_repeat_degrees": 19.1, "k_mesh": [5, 2, 1], "crystals": ["MoC is indexed in P-6m2, with a = 2.906 Å, c = 2.815 Å, as DFT relaxed it. It started from the Materials Project's entry mp-2305, which PET-MAD relaxed first."], "structure_relaxed_by_PET_MAD": {"cell_angstrom": [[0.0, 5.033, 0.0], [-14.53, 0.0, 0.0], [0.0, 0.0, 25.285]], "elements": ["Mo", "Mo", "Mo", "Mo", "Mo", "Mo", "Mo", "Mo", "Mo", "Mo", "C", "C", "C", "C", "C", "C", "C", "C", "C", "C", "Mo", "Mo", "Mo", "Mo", "Mo", "Mo", "Mo", "Mo", "Mo", "Mo", "C", "C", "C", "C", "C", "C", "C", "C", "C", "C", "Mo", "Mo", "Mo", "Mo", "Mo", "Mo", "Mo", "Mo", "Mo", "Mo", "C", "C", "C", "C", "C", "C", "C", "C", "C", "C", "Cr", "Cr", "Cr", "Cr", "Cr", "Cr", "Cr", "Cr", "Cr", "Cr", "Cr", "Cr", "Cr", "Cr", "Cr", "Cr", "Cr", "Cr", "Cr", "Cr", "Cr", "Cr", "Cr", "Cr", "Cr", "Cr", "Cr", "Cr", "Cr", "Cr", "Cr", "Cr", "Cr", "Cr", "Cr", "Cr", "Cr", "Cr", "Cr", "Cr", "Cr", "Cr", "Cr", "Cr", "Cr", "Cr", "Cr", "Cr"], "positions_angstrom": [[-11.624, 0.0, 5.5], [-13.077, 2.517, 5.5], [-8.718, 0.0, 5.5], [-10.171, 2.517, 5.5], [-5.812, 0.0, 5.5], [-7.265, 2.517, 5.5], [-2.906, 0.0, 5.5], [-4.359, 2.517, 5.5], [-14.53, 0.0, 5.5], [-1.453, 2.517, 5.5], [-11.624, 1.678, 6.826], [-13.077, 4.194, 6.826], [-8.718, 1.678, 6.826], [-10.171, 4.194, 6.826], [-5.812, 1.678, 6.826], [-7.265, 4.194, 6.826], [-2.906, 1.678, 6.826], [-4.359, 4.194, 6.826], [0.0, 1.678, 6.826], [-1.453, 4.194, 6.826], [-11.624, 0.0, 8.279], [-13.077, 2.517, 8.279], [-8.718, 0.0, 8.279], [-10.171, 2.517, 8.279], [-5.812, 0.0, 8.279], [-7.265, 2.517, 8.279], [-2.906, 0.0, 8.279], [-4.359, 2.517, 8.279], [0.0, 0.0, 8.279], [-1.453, 2.517, 8.279], [-11.608, 1.682, 9.685], [-13.088, 4.168, 9.677], [-8.724, 1.694, 9.714], [-10.163, 4.198, 9.688], [-5.823, 1.651, 9.677], [-7.267, 4.202, 9.679], [-2.898, 1.681, 9.688], [-4.343, 4.199, 9.685], [-0.002, 1.686, 9.679], [-1.459, 4.211, 9.714], [-11.651, 5.011, 11.062], [-13.06, 2.499, 11.122], [-8.732, 5.074, 11.156], [-10.144, 2.528, 11.168], [-5.795, 5.016, 11.122], [-7.245, 2.524, 11.092], [-2.879, 5.044, 11.168], [-4.387, 2.494, 11.062], [-14.51, 5.041, 11.092], [-1.467, 2.557, 11.156], [-11.564, 1.508, 12.438], [-13.096, 4.09, 12.597], [-8.551, 1.881, 12.591], [-10.315, 4.354, 12.449], [-5.832, 1.573, 12.597], [-7.272, 4.152, 12.368], [-3.051, 1.837, 12.449], [-4.299, 4.024, 12.438], [-14.537, 1.635, 12.368], [-1.286, 4.398, 12.591], [-2.108, 1.022, 13.799], [-0.056, 3.016, 13.672], [-4.919, 5.015, 13.87], [-9.848, 1.115, 13.742], [-7.023, 2.865, 13.794], [-11.808, 4.91, 13.798], [-2.584, 3.632, 13.742], [0.242, 0.348, 13.794], [-4.542, 2.394, 13.798], [-9.373, 3.539, 13.799], [-7.32, 0.5, 13.673], [-12.183, 2.498, 13.87], [-3.501, 3.012, 15.838], [-1.061, 4.625, 15.762], [-5.956, 1.361, 15.81], [-10.754, 3.017, 15.718], [-8.348, 4.669, 15.719], [-13.196, 1.365, 15.727], [-1.083, 2.152, 15.719], [-13.221, 3.878, 15.81], [-3.489, 0.5, 15.718], [-8.325, 2.109, 15.762], [-5.931, 3.882, 15.727], [-10.766, 0.495, 15.838], [-2.298, 1.326, 17.703], [0.123, 3.004, 17.703], [-4.72, 4.682, 17.703], [-9.563, 1.326, 17.703], [-7.142, 3.004, 17.703], [-11.985, 4.682, 17.703], [-2.298, 3.843, 17.703], [0.123, 0.487, 17.703], [-4.72, 2.165, 17.703], [-9.563, 3.843, 17.703], [-7.142, 0.487, 17.703], [-11.985, 2.165, 17.703], [-3.509, 3.004, 19.785], [-1.088, 4.682, 19.785], [-5.931, 1.326, 19.785], [-10.774, 3.004, 19.785], [-8.353, 4.682, 19.785], [-13.196, 1.326, 19.785], [-1.088, 2.165, 19.785], [-13.196, 3.843, 19.785], [-3.509, 0.487, 19.785], [-8.353, 2.165, 19.785], [-5.931, 3.843, 19.785], [-10.774, 0.487, 19.785]]}, "structure_relaxed_by_DFT": {"cell_angstrom": [[0.0, 5.033, 0.0], [-14.53, 0.0, 0.0], [0.0, 0.0, 25.285]], "elements": ["Mo", "Mo", "Mo", "Mo", "Mo", "Mo", "Mo", "Mo", "Mo", "Mo", "C", "C", "C", "C", "C", "C", "C", "C", "C", "C", "Mo", "Mo", "Mo", "Mo", "Mo", "Mo", "Mo", "Mo", "Mo", "Mo", "C", "C", "C", "C", "C", "C", "C", "C", "C", "C", "Mo", "Mo", "Mo", "Mo", "Mo", "Mo", "Mo", "Mo", "Mo", "Mo", "C", "C", "C", "C", "C", "C", "C", "C", "C", "C", "Cr", "Cr", "Cr", "Cr", "Cr", "Cr", "Cr", "Cr", "Cr", "Cr", "Cr", "Cr", "Cr", "Cr", "Cr", "Cr", "Cr", "Cr", "Cr", "Cr", "Cr", "Cr", "Cr", "Cr", "Cr", "Cr", "Cr", "Cr", "Cr", "Cr", "Cr", "Cr", "Cr", "Cr", "Cr", "Cr", "Cr", "Cr", "Cr", "Cr", "Cr", "Cr", "Cr", "Cr", "Cr", "Cr", "Cr", "Cr"], "positions_angstrom": [[-11.624, 0.0, 5.5], [-13.077, 2.517, 5.5], [-8.718, 0.0, 5.5], [-10.171, 2.517, 5.5], [-5.812, 0.0, 5.5], [-7.265, 2.517, 5.5], [-2.906, 0.0, 5.5], [-4.359, 2.517, 5.5], [-14.53, 0.0, 5.5], [-1.453, 2.517, 5.5], [-11.624, 1.678, 6.826], [-13.077, 4.194, 6.826], [-8.718, 1.678, 6.826], [-10.171, 4.194, 6.826], [-5.812, 1.678, 6.826], [-7.265, 4.194, 6.826], [-2.906, 1.678, 6.826], [-4.359, 4.194, 6.826], [0.0, 1.678, 6.826], [-1.453, 4.194, 6.826], [-11.624, 0.0, 8.279], [-13.077, 2.517, 8.279], [-8.718, 0.0, 8.279], [-10.171, 2.517, 8.279], [-5.812, 0.0, 8.279], [-7.265, 2.517, 8.279], [-2.906, 0.0, 8.279], [-4.359, 2.517, 8.279], [0.0, 0.0, 8.279], [-1.453, 2.517, 8.279], [-11.61, 1.682, 9.67], [-13.083, 4.174, 9.646], [-8.712, 1.687, 9.666], [-10.169, 4.198, 9.657], [-5.818, 1.657, 9.646], [-7.272, 4.204, 9.661], [-2.904, 1.681, 9.657], [-4.345, 4.198, 9.67], [-0.007, 1.687, 9.661], [-1.447, 4.203, 9.666], [-11.662, 5.017, 11.056], [-13.057, 2.495, 11.124], [-8.736, 5.052, 11.122], [-10.146, 2.512, 11.143], [-5.792, 5.011, 11.124], [-7.229, 2.527, 11.076], [-2.881, 5.029, 11.143], [-4.398, 2.5, 11.056], [-14.494, 5.044, 11.076], [-1.471, 2.535, 11.122], [-11.543, 1.534, 12.414], [-13.098, 4.116, 12.581], [-8.566, 1.779, 12.428], [-10.318, 4.287, 12.364], [-5.833, 1.6, 12.581], [-7.306, 4.164, 12.337], [-3.053, 1.77, 12.364], [-4.278, 4.051, 12.414], [-14.571, 1.647, 12.337], [-1.301, 4.296, 12.428], [-2.188, 1.312, 13.922], [-0.017, 3.027, 13.702], [-4.866, 5.031, 13.936], [-9.65, 1.41, 13.904], [-7.042, 2.933, 13.833], [-11.758, 4.991, 13.768], [-2.385, 3.927, 13.904], [0.223, 0.416, 13.833], [-4.493, 2.475, 13.768], [-9.453, 3.829, 13.922], [-7.282, 0.51, 13.702], [-12.131, 2.515, 13.936], [-3.511, 3.123, 15.965], [-1.07, 4.751, 15.932], [-5.939, 1.466, 15.96], [-10.779, 3.129, 15.924], [-8.332, 4.77, 15.927], [-13.2, 1.445, 15.888], [-1.067, 2.254, 15.927], [-13.204, 3.982, 15.96], [-3.514, 0.613, 15.924], [-8.334, 2.234, 15.932], [-5.935, 3.962, 15.888], [-10.776, 0.606, 15.965], [-2.294, 1.435, 18.019], [0.127, 3.113, 18.019], [-4.716, 4.79, 18.019], [-9.559, 1.435, 18.019], [-7.138, 3.113, 18.019], [-11.981, 4.79, 18.019], [-2.294, 3.952, 18.019], [0.127, 0.596, 18.019], [-4.716, 2.274, 18.019], [-9.559, 3.952, 18.019], [-7.138, 0.596, 18.019], [-11.981, 2.274, 18.019], [-3.505, 3.113, 20.101], [-1.084, 4.79, 20.101], [-5.927, 1.435, 20.101], [-10.77, 3.113, 20.101], [-8.348, 4.79, 20.101], [-13.192, 1.435, 20.101], [-1.084, 2.274, 20.101], [-13.192, 3.952, 20.101], [-3.505, 0.596, 20.101], [-8.348, 2.274, 20.101], [-5.927, 3.952, 20.101], [-10.77, 0.596, 20.101]]}, "work_of_adhesion_is_capped": "The calculated work to part is larger than the metal's own work of cohesion, so the work of adhesion is the latter. The work to part is the interface's, and a margin of under about 0.1 J/m² doesn't settle which would break first.", "notes_on_the_results": {"warnings": ["The ceramic's top, from which the height is taken, is at its highest C, and 0.35 Å above the bare face's. Of the atoms in its outer 1 Å, 10 of 10 C have risen by 0.11 to 0.35 Å."]}, "run_times": ["search of a film's placings with PET-MAD (108 atoms): 143 s on 16 vCPUs (AMD EPYC).", "r²SCAN+rVV10 relaxation of a slab in our DFT code (108 atoms): 1,201 s on 60 vCPUs (Intel Xeon).", "r²SCAN+rVV10 relaxation of a slab in our DFT code, 6 runs (48 to 60 atoms): 60 to 1,328 s each on 16 vCPUs (AMD EPYC, Intel Xeon)."]}